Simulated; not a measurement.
{"series": "Loss of OH from B(OH)ₙCl₃₋ₙ as a radical, in the gas", "what_changes": "the number of OH ligands, n", "about": "These values are gathered from the members' own records, and the series may have further members that aren't given here. A pair of members is compared in the methods that have both. The methods disagree on it if two put it in opposite orders, each by more than any stated margin, and it's otherwise too close to tell if one is within that margin. Signs are counted likewise. A percentage is null where the mean size is within the margin. Agreement between methods doesn't show that they're right.", "quantities": [{"quantity": "the reaction's enthalpy at 298 K, in kJ/mol", "methods_and_checks": ["Single points, in Gaussian bases, on PBE0-D3(BJ) structures, with shared vibrational and spin–orbit terms. CCSD(T) is in a triple-zeta basis, with MP2's correction to quadruple zeta. A member may never have been made. The check that follows covers only the members that are marked as within it. On 36 measured main-group bond enthalpies (nearly all to H, halogens or alkyls, and none of them to Ga or In), ωB97M-V is off by a mean of 10 kJ/mol (3.1%), and passes the marks that were set beforehand."], "members": [{"member": "BCl2(OH)", "ωB97M-V": 621.6, "PBE0-D3(BJ)": 598.6, "r²SCAN-D4": 589.4, "ωB97M(2)": 619.2, "CCSD(T)": 612.1}, {"member": "BCl(OH)2", "ωB97M-V": 619.1, "PBE0-D3(BJ)": 597.8, "r²SCAN-D4": 590.1, "ωB97M(2)": 616.5, "CCSD(T)": 611.9}, {"member": "B(OH)3", "ωB97M-V": 617.7, "PBE0-D3(BJ)": 596.8, "r²SCAN-D4": 589.1, "ωB97M(2)": 615.5, "CCSD(T)": 613.5}], "agreement": {"margin": 4.0, "all methods": {"on_each_member's_sign": {"agree": 3, "disagree": 0}, "on_each_pair's_order": {"agree": 0, "disagree": 0, "too_close_to_tell": 3}}, "PBE0-D3(BJ) against ωB97M-V": {"on_each_member's_sign": {"agree": 3, "disagree": 0}, "on_each_pair's_order": {"agree": 0, "disagree": 0, "too_close_to_tell": 3}, "mean_difference": -21.7, "mean_absolute_difference_as_percent_of_the_mean_size": 3.5, "mean_absolute_difference_in_changes_between_members_as_percent_of_their_mean_size": null}, "r²SCAN-D4 against ωB97M-V": {"on_each_member's_sign": {"agree": 3, "disagree": 0}, "on_each_pair's_order": {"agree": 0, "disagree": 0, "too_close_to_tell": 3}, "mean_difference": -29.9, "mean_absolute_difference_as_percent_of_the_mean_size": 4.8, "mean_absolute_difference_in_changes_between_members_as_percent_of_their_mean_size": null}, "ωB97M(2) against ωB97M-V": {"on_each_member's_sign": {"agree": 3, "disagree": 0}, "on_each_pair's_order": {"agree": 0, "disagree": 0, "too_close_to_tell": 3}, "mean_difference": -2.4, "mean_absolute_difference_as_percent_of_the_mean_size": 0.4, "mean_absolute_difference_in_changes_between_members_as_percent_of_their_mean_size": null}, "CCSD(T) against ωB97M-V": {"on_each_member's_sign": {"agree": 3, "disagree": 0}, "on_each_pair's_order": {"agree": 0, "disagree": 0, "too_close_to_tell": 3}, "mean_difference": -6.97, "mean_absolute_difference_as_percent_of_the_mean_size": 1.1, "mean_absolute_difference_in_changes_between_members_as_percent_of_their_mean_size": null}}}, {"quantity": "the length of the bond that breaks, in Å", "methods_and_checks": ["Relaxed in PBE0-D3(BJ), in the DFT code. On 33 measured gas-phase bond lengths, PBE0-D3(BJ) is off by a mean of 0.009 Å (0.5%), and passes the marks that were set beforehand."], "members": [{"member": "BCl2(OH)", "PBE0-D3(BJ)": 1.341}, {"member": "BCl(OH)2", "PBE0-D3(BJ)": 1.349}, {"member": "B(OH)3", "PBE0-D3(BJ)": 1.366}]}]}